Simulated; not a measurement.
{"formula": "Sr2CaSiO", "space_group": "P4/mmm", "property": "band gap", "method": {"name": "HSE06, without phonons or spin–orbit coupling", "program": "dft", "known_error": "In our tests HSE06 closed several narrow gaps, of up to 0.3 eV, and an optical one of 0.75 eV. A zero can also be false where the real crystal has a lower symmetry."}, "notes": ["The calculation keeps the crystal's symmetry, so it could miss a gap that needs orbitals or charges to order, or atoms to pair."], "caution": "The crystal's structure or ground state is in some doubt; see the notes after the results.", "structure": {"cell": {"a": 5.007, "c": 4.779}, "sites": [["Sr", "2e", 0, 0.5, 0.5], ["Ca", "1a", 0, 0, 0], ["Si", "1c", 0.5, 0.5, 0], ["O", "1b", 0, 0, 0.5]], "relaxed_in": "r²SCAN", "starting_structure": "a calculated one from the Alexandria database"}, "values": {"band_gap_eV": 0.0}, "ground_state": {"method": "r²SCAN", "program": "dft", "energy_above_hull_meV_per_atom": 60, "band_gap_eV": 0.0, "magnetic_order": "none"}, "notes_on_the_results": {"notes": ["The bands touch, cross or nearly do, so any gap is under 0.05 eV.", "The band edges aren't followed once the gap has closed, so how far the bands overlap or have crossed is unknown.", "The remaining notes are on the crystal's structure and ground state.", "The ground state's bands, in r²SCAN, touch or overlap only slightly, and that functional can close a real gap."]}, "run_times": {"this_property": ["HSE06 single point with band energies, 4 runs (5 atoms, 128 k-points): from 8 s to 22 s (both of those: bands at 10 k-points) on 16 vCPUs, summing to 54 s."]}}